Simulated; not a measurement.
{"formula": "La2NiSi3", "space_group": "Fmmm", "property": "orbital make-up of the electronic states", "method": {"name": "r²SCAN, with Löwdin's projections of the states", "program": "our DFT code", "known_error": "In our tests on 61 crystals, our DFT code and VASP agreed within 0.05 eV on a centre and 1 point on a share nine times in ten, but another choice of orbitals often changes a share by 10 to 60% of itself, and typically moves a centre by 0.1 eV, or by 0.3 for an early metal's d and 0.7 for a metal's p."}, "notes": ["Our DFT code projects the states on free atoms' orbitals, made orthogonal by Löwdin's method, and our own script averages over energy, so counts and shares are approximate.", "A shell's centre is the mean energy of the middle 80% of its filled states, over all its element's atoms, and its marks are the means around their 10% and 90% points. Its count includes its share of the bonds, so a formally empty shell has one too.", "Energies are from the Fermi level, and states are counted down to −12 eV, or −17 for La 5d and Si 3p. A shell may have gaps between its marks, so its centre is a mean and needn't be a level. Weight in a distant band can pull a mark far out, and the centre too.", "Densities of states are of both spins, and are converged to about 5%, except beside narrow peaks and in dips. Those at the Fermi level are averaged over about 0.1 eV, so beside a steep edge they take in its tail.", "The rest of the states lies in shells that aren't named, such as most elements' outer s, or in no orbital, as between the atoms. Most metals' empty p shells aren't projected on, so their neighbours' counts and shares take in part of that weight.", "The d shell of La is wide enough to take in part of the neighbours' states, so its weight in the filled states and at the Fermi level can be too high.", "The f shell of La is empty in the free atom, so its count is mixed in from other states, and its weight in the filled states and at the Fermi level depends much on the projection."], "values": {"filled_shells": {"La 5d": {"electrons_per_atom": 2.2, "centre_eV": -2.32, "lower_mark_eV": -7.5, "upper_mark_eV": -0.3}, "La 4f": {"electrons_per_atom": 0.2, "centre_eV": -1.78, "lower_mark_eV": -5.2, "upper_mark_eV": -0.3}, "Ni 3d": {"electrons_per_atom": 8.9, "centre_eV": -1.89, "lower_mark_eV": -3.0, "upper_mark_eV": -0.9}, "Si 3p": {"electrons_per_atom": 2.9, "centre_eV": -2.99, "lower_mark_eV": -7.1, "upper_mark_eV": -0.9}}, "states_at_the_fermi_level_per_eV_per_atom": 0.66, "mean_states_per_eV_per_atom_in_ranges_from_the_fermi_level": {"−1.5 to 0 eV": 0.77, "−0.3 to 0 eV": 0.53, "0 to 0.3 eV": 0.45, "0 to 1.5 eV": 0.41}, "shares_at_the_fermi_level_percent": {"La 5d": 54, "Si 3p": 19, "Ni 3d": 14, "La 4f": 4, "the rest": 9}, "states_at_the_fermi_level_per_eV_per_atom_of_its_element": {"La 5d": 1.05, "La 4f": 0.075, "Ni 3d": 0.56, "Si 3p": 0.26}}, "structure": {"cell": {"a": 8.128, "b": 8.872, "c": 14.06}, "sites": [["La", "8f", 0.25, 0.25, 0.25], ["La", "8h", 0, 0.2464, 0], ["Ni", "8i", 0, 0, 0.3333], ["Si", "8i", 0, 0, 0.1712], ["Si", "16n", 0.2423, 0, 0.4144]], "relaxed_in": "r²SCAN", "starting_structure": "a calculated one from the Alexandria database"}, "ground_state": {"method": "r²SCAN", "program": "our DFT code", "energy_above_hull_meV_per_atom": 6, "magnetic_order": "none"}, "notes_on_the_results": {"notes": ["Within 1.5 eV of the Fermi level the density of states, per eV and atom and averaged over about 0.1 eV, is highest (1.30) at −1.30 eV. Within 1.5 eV of the Fermi level it is lowest (0.20) at +0.95 eV.", "The remaining notes are on the crystal's structure and ground state.", "The crystal lies 6 meV per atom above another structure of this formula, one built by analogy with a form of La₂RhSi₃, in space group P6/mmm."]}, "run_times": {"this_property": ["Our DFT code, r²SCAN single point with density of states (12 atoms, 7×7×7 k-mesh, 12×12×12 k-mesh for the density of states): 46 s on 16 vCPUs (AMD EPYC)."]}}